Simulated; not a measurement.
{"fragment": "CHCHCHCCH", "formula": "C5H4", "face": "θ-CuAl₂(001)", "about": "Part of a network of reactions for the thermal atomic layer deposition of CuAl2 on itself. The slab was cut from the crystal at rev-vdW-DF2's lattice (a = 6.044, c = 4.870 Å), and is 7.1 Å thick, with its lowest 55% of atoms held and Al outermost. In rev-vdW-DF2 it had the lowest surface energy of 29 endings of 9 low-index faces that aren't polar, each in its smallest cell, at chemical potentials midway between those of the film's equilibria with its two neighbouring solids. In rev-vdW-DF2's tests of this slab with Cl, CO and an adatom, a finer k-mesh than the energies' moved an energy of adsorption by up to 0.07 eV (5.8%), a wider cell (where the site was the same) by 0.02 eV (1.8%), and more held layers by 0.10 eV (8.0%), where the percentages are of those energies' mean size. The film is taken to be this form of the crystal, though it may grow in another, or be amorphous.", "method": "Plane-wave PAW DFT. rev-vdW-DF2 made the structures and vibrations, from starts that learned potentials proposed, and r²SCAN+rVV10, optB88-vdW and RPBE are single points on those structures. optB88-vdW is close kin to rev-vdW-DF2, so their agreement shows little, and RPBE has no dispersion, so it binds large fragments too weakly. A star marks what is adsorbed. Each fragment is alone in its cell on a clean face, where a film that grows is crowded and rough. Energies are electronic, with no zero-point energy unless they say so. The slab is Al64Cu24, with its lowest 48 atoms held, in a cell of 1.46 nm² by 25 Å, with a dipole correction. Its k-mesh is 3×3 for structures and 3×3 for energies, which are extrapolated from a Gaussian smearing of 0.2 eV. Each energy had a search for lower electronic states. rev-vdW-DF2's also tested for a magnet, and the other methods have spin only where it found one. Free molecules and solids were relaxed in rev-vdW-DF2 too, in cells and meshes of their own, and each method has one cutoff for them and the slab. Atoms count as bonded within 1.22 times the sum of their covalent radii plus 0.1 Å, and hollows of different stacking aren't told apart. Wavenumbers are with the slab held still, so by the reduced mass the stretch of a bond to one of its atoms is too low, by up to about half where that atom is much the lighter.", "search": "The learned potential PET-MAD relaxed 112 starts, which were made by docking it at random sites. It then tried 96 changes to the lowest. Another learned potential relaxed 144 more starts. DFT relaxed 5 of the proposed structures.", "known_errors": ["Against 9 binding energies of H, O and small molecules on Ru, Rh and Ir, derived from measurements, the mean absolute error was 0.33 eV (29% of the mean size) in rev-vdW-DF2, 0.49 (43%) in r²SCAN+rVV10, 0.33 (29%) in optB88-vdW and 0.29 (25%) in RPBE. In rev-vdW-DF2, all of them were too strong. RPBE's error is mostly that of NH₃ and two alkanes, which it binds too weakly or not at all. In rev-vdW-DF2, 7 differences between them of over 0.2 eV (0.61 on average) were 25% off, and 100% had the right sign. So rev-vdW-DF2 missed our pass mark (0.2 eV and 25%, with differences under 50% off and 85% right in sign). Trends between faces are barely tested. No measured case had a halogen, a precursor or a large ligand, or was on Mo or a compound.", "A random 75 early fragments were searched again, about three times as hard and from another seed. In rev-vdW-DF2 that found a state over 0.1 eV lower (3% of a mean formation energy) in 6 of them, by at most 0.8 eV. The larger ones among them had had about 50 to 65 starts on PET-MAD, where later ones have 112."], "first_starts_that_became_something_else_on_PET-MAD": {"cyclo[CCHCHCHCH]*": 4, "CH2CHCHCC*": 1, "cyclo[C(CH)CHCHCH]*": 1, "CHCCHCCH* + H*": 1}, "formation_energy_eV": {"reaction": "5 CH4(g) → CHCHCHCCH* + 8 H2(g)", "rev-vdW-DF2": 5.42, "r²SCAN+rVV10": 5.99, "optB88-vdW": 5.22, "RPBE": 6.7, "range": "1.48 eV, 25% of their mean size (0.77 eV without RPBE)", "signs": "agree"}, "in_rev-vdW-DF2": {"bonded": "C to 2 Al (×2); C to 1 Al", "bonds_to_the_slab_Å": {"C1–Al(s)": [2.04, 2.16], "C3–Al(s)": [1.96], "C8–Al(s)": [2.05, 2.05]}, "own_bonds_Å": {"C1–H2": 1.11, "C1–C3": 1.43, "C3–C4": 1.42, "C4–H5": 1.1, "C4–C6": 1.39, "C6–H7": 1.1, "C6–C8": 1.45, "C8–H9": 1.11}, "bader_charge_e": -3.05, "bader_charges_e": {"C1": -1.12, "H2": 0.01, "C3": -0.68, "C4": -0.03, "H5": 0.01, "C6": -0.02, "H7": 0.02, "C8": -1.22, "H9": -0.01}, "work_function_eV": {"clean": 4.06, "with_it": 3.96}, "largest_move_of_a_slab_atom_Å": 0.57, "poses_and_their_eV_above_it_on_the_structures_mesh": [["C to 2 Al (×2); C to 1 Al", 0.0], ["C to 2 Al (×2); C to 1 Al", 0.11], ["C to 2 Al (×3)", 0.29], ["C to 2 Al (×2); C to 1 Al (×2)", 0.3]], "structure_Å": "C1 0.00 0.00 1.68; H2 -0.07 -0.48 2.68; C3 0.63 1.28 1.62; C4 1.28 1.94 2.69; H5 1.14 1.51 3.69; C6 2.12 3.05 2.62; H7 2.49 3.37 3.60; C8 2.66 3.81 1.52; H9 3.36 4.58 1.92; Al(s) -1.44 -0.39 0.29; Al(s) 1.42 -0.96 0.36; Al(s) 0.65 1.99 -0.21; Al(s) 3.74 2.84 0.07; Al(s) 1.68 4.90 0.08"}, "run_times": ["a search for a fragment's poses with the learned potential PET-MAD (97 atoms): 1,039 s on 16 vCPUs (Intel Xeon).", "relaxations with a learned potential, and not DFT (97 atoms): 19 s on one shared H100.", "rev-vdW-DF2 relaxation of a slab, 6 runs (88 to 97 atoms): 45 to 494 s each on 16 vCPUs (AMD EPYC, Intel Xeon).", "rev-vdW-DF2 single point on a slab, with a search for lower electronic states, 3 runs (88 to 97 atoms): 29 to 243 s each on 16 vCPUs (AMD EPYC).", "r²SCAN+rVV10 single point on a slab, with a search for lower electronic states, 2 runs (88 to 97 atoms): 112 to 125 s each on 16 vCPUs (AMD EPYC).", "optB88-vdW single point on a slab, with a search for lower electronic states, 2 runs (88 to 97 atoms): 32 to 109 s each on 16 vCPUs (AMD EPYC, Intel Xeon).", "RPBE single point on a slab, with a search for lower electronic states, 2 runs (88 to 97 atoms): 34 to 35 s each on 16 vCPUs (AMD EPYC).", "rev-vdW-DF2 force constants of an adsorbate by finite differences in the DFT code, 2 runs (97 atoms): 885 to 983 s each on 16 vCPUs (Intel Xeon)."]}